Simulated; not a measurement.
{"conductor": "Mo (bcc)", "boundary": "Σ7 (321)[-111] symmetric tilt boundary", "disorientation_deg": 38.2, "guest": "O", "series": ["The resistance that guests add to the Σ7 (321)[-111] symmetric tilt boundary of Mo (bcc)", "The resistance that O adds to conductors' grain boundaries"], "method": "Landauer transmission at zero bias between two semi-infinite perfect crystals, from plane-wave PAW DFT in our DFT code, in r²SCAN, PBEsol and LAK (the meta-GGA of Lebeda, Aschebrock and Kümmel), all on one structure. The junction's potential comes from a slab of 60 atoms, with about 15 Å or more of each crystal, k-points that span 38 Å or more, a Gaussian smearing of 0.1 eV and no search for lower electronic states. Each crystal's potential comes from a bulk run of its own. The plane waves fade out smoothly around 540 eV in r²SCAN, 510 eV in PBEsol and 570 eV in LAK. The conductance per area, G, is averaged over the electrons' energies at 300 K, with the atoms at rest, and is summed over 1,243 inequivalent k-points in r²SCAN, which the program refined. With G₁ and G₂ the perfect crystals' ballistic conductances, the specific resistance is 1/G − (1/G₁ + 1/G₂)/2, a formula that takes the arriving electrons' directions to be randomised. 1 fΩ m² is 10⁻¹⁵ Ω m². Those sizes and methods are of the cell with 5.38 guests per nm². The clean boundary has the same cutoffs, in its own repeat.", "structure_found_by": "The clean boundary is flat, ordered and at 0 K. 2,444 trials on interatomic potentials, ranked by the learned potential PET-MAD, proposed its forms. r²SCAN relaxed the best in a periodic bicrystal, whose boundaries are about 13 Å apart, and this is the lowest that ended soundly, or the simplest that ties with it. It was then set between two perfect crystals at r²SCAN's lattice, which were held at the offset of that bicrystal's grains, and r²SCAN relaxed the 20 Å between them again, in a slab with about 7 Å or more of each. At 1.08 guests per nm², a learned potential proposed the guest's sites, r²SCAN relaxed 27 of them, and the lowest sound one was taken. Each denser cell starts from that site in a smaller repeat, with no new search, so it needn't be the lowest form at its coverage, and whether it would form wasn't calculated. Every cell was relaxed as a bicrystal with guests at one of its two boundaries, whose grains could part and slide, and then between perfect crystals as the clean one was. The guests are an ordered array, and not a random one. The dilute guest had no moment over 0.1 μB, so no cell has spin.", "tests": "On 15 ordered grain boundaries in 11 conductors, 25 Å of each crystal in the slab changed the resistance by at most 0.5%. Relaxing a region about 10 Å thicker around each of those boundaries changed its resistance by at most 2%. As a second code, SIESTA with TBtrans repeated 200 of our smaller ordered boundaries in PBEsol, on the same structures and by the same formula. Of those, 95 had a guest, and 183 were drawn at random. It gave no result on 2 more. Our DFT code's whole resistance differed from SIESTA's by a median 1.3%, and by at most 20%. In seven null tests, in which the guest was the host's own atom in a shaken supercell, the resistance came within 1.5% of the clean boundary's, and our margin for a real change is twice that. Without the refined run, what the guests add in the main method moved by a median 0.2% of the clean boundary's resistance, and by at most 3%, in 51 cells of 19 cases. A null test at copper's coherent twin was then 3.6% off, so without that run the margin is 7% at a boundary that reflects under a tenth.", "lab_check": "We found no usable measurement of what a known amount of an impurity adds to a boundary's resistance. On elemental metals' clean boundaries this method missed its lab check, as in earlier studies, since real polycrystals resisted up to several times as much.", "the_dilute_site": {"about": "In r²SCAN, PBEsol and RPBE, on r²SCAN's structures, scaled to each method's lattice, at a fixed length and at 0 K. A negative energy favours the boundary over the guest's lowest site in the bulk. In 20 tests, twice the area moved such an energy by about 0.04 eV on average (3 to 6% of the mean size), and by 0.2 eV at most. The lab check above isn't of these energies.", "sort": "an added atom", "distance_from_the_boundary's_plane_A": 0.44, "segregation_energy_eV": {"r²SCAN": -2.42, "PBEsol": -2.36, "RPBE": -2.23}}, "by_coverage": [{"guests_per_nm2": 1.08, "guests'_spacing_along_their_rows_and_between_those_A": [9.3, 9.9], "doubts": ["Some of these results are doubtful; see the notes after them."], "results": {"r²SCAN": {"specific_resistance_fOhm_m2": 0.807, "conductance_per_fOhm_m2": 0.6077, "perfect_crystal's_ballistic_conductance_per_fOhm_m2": 1.19, "percent_of_channels_reflected": 49.0, "program's_estimate_of_the_k_sum's_error_in_the_conductance_percent": 0.8}, "PBEsol": {"specific_resistance_fOhm_m2": 0.776, "conductance_per_fOhm_m2": 0.6298, "perfect_crystal's_ballistic_conductance_per_fOhm_m2": 1.23, "percent_of_channels_reflected": 48.9, "program's_estimate_of_the_k_sum's_error_in_the_conductance_percent": 0.7}, "LAK": {"specific_resistance_fOhm_m2": 0.849, "conductance_per_fOhm_m2": 0.581, "perfect_crystal's_ballistic_conductance_per_fOhm_m2": 1.15, "percent_of_channels_reflected": 49.3, "program's_estimate_of_the_k_sum's_error_in_the_conductance_percent": 0.8}}, "clean_boundary's_specific_resistance_fOhm_m2": {"r²SCAN": 0.767, "PBEsol": 0.739, "LAK": 0.802}, "added_resistance_fOhm_m2": {"r²SCAN": 0.04, "PBEsol": 0.038, "LAK": 0.047}, "added_as_percent_of_the_clean": {"r²SCAN": 5, "PBEsol": 5, "LAK": 6}, "agreement": "All 3 methods with a value have it raise the resistance, by 5% to 6%.", "in_r²SCAN": {"guest's_neighbours_within_1.25_times_its_shortest_bonds_A": {"Mo": [2.06, 2.07, 2.08, 2.11]}, "widening_over_the_clean_boundary_A": 0.06, "grains'_slide_from_the_start_A": 0.14, "largest_change_in_a_distance_under_3.5_A_from_the_start_A": 0.09, "guest's_Bader_charge_e": -1.23}, "notes_on_the_results": {"doubts": ["In r²SCAN and PBEsol and LAK this cell or the clean one lacks the second, refined self-consistent run, so their difference is less sure.", "In the transmission's longer slab r²SCAN leaves a force of 0.11 eV/Å on a relaxed atom."]}}, {"guests_per_nm2": 2.69, "guests'_spacing_along_their_rows_and_between_those_A": [5.5, 6.8], "doubts": ["Some of these results are doubtful; see the notes after them."], "results": {"r²SCAN": {"specific_resistance_fOhm_m2": 0.916, "conductance_per_fOhm_m2": 0.5694, "perfect_crystal's_ballistic_conductance_per_fOhm_m2": 1.19, "percent_of_channels_reflected": 52.2, "program's_estimate_of_the_k_sum's_error_in_the_conductance_percent": 0.7}, "PBEsol": {"specific_resistance_fOhm_m2": 0.881, "conductance_per_fOhm_m2": 0.5905, "perfect_crystal's_ballistic_conductance_per_fOhm_m2": 1.23, "percent_of_channels_reflected": 52.0, "program's_estimate_of_the_k_sum's_error_in_the_conductance_percent": 0.7}, "LAK": {"specific_resistance_fOhm_m2": 0.961, "conductance_per_fOhm_m2": 0.5452, "perfect_crystal's_ballistic_conductance_per_fOhm_m2": 1.14, "percent_of_channels_reflected": 52.4, "program's_estimate_of_the_k_sum's_error_in_the_conductance_percent": 0.7}}, "clean_boundary's_specific_resistance_fOhm_m2": {"r²SCAN": 0.767, "PBEsol": 0.739, "LAK": 0.802}, "added_resistance_fOhm_m2": {"r²SCAN": 0.15, "PBEsol": 0.142, "LAK": 0.159}, "added_as_percent_of_the_clean": {"r²SCAN": 20, "PBEsol": 19, "LAK": 20}, "agreement": "All 3 methods with a value have it raise the resistance, by 19% to 20%.", "in_r²SCAN": {"guest's_neighbours_within_1.25_times_its_shortest_bonds_A": {"Mo": [2.08, 2.08, 2.13, 2.13]}, "widening_over_the_clean_boundary_A": 0.12, "grains'_slide_from_the_start_A": 0.23, "largest_change_in_a_distance_under_3.5_A_from_the_start_A": 0.13, "guest's_Bader_charge_e": -1.23}, "notes_on_the_results": {"doubts": ["In r²SCAN and PBEsol and LAK this cell or the clean one lacks the second, refined self-consistent run, so their difference is less sure.", "In the transmission's longer slab r²SCAN leaves a force of 0.12 eV/Å on a relaxed atom."]}}, {"guests_per_nm2": 5.38, "guests'_spacing_along_their_rows_and_between_those_A": [2.7, 6.8], "doubts": ["Some of these results are doubtful; see the notes after them."], "results": {"r²SCAN": {"specific_resistance_fOhm_m2": 1.1, "conductance_per_fOhm_m2": 0.5152, "perfect_crystal's_ballistic_conductance_per_fOhm_m2": 1.19, "percent_of_channels_reflected": 56.7, "program's_estimate_of_the_k_sum's_error_in_the_conductance_percent": 0.7}, "PBEsol": {"specific_resistance_fOhm_m2": 1.06, "conductance_per_fOhm_m2": 0.5328, "perfect_crystal's_ballistic_conductance_per_fOhm_m2": 1.23, "percent_of_channels_reflected": 56.7, "program's_estimate_of_the_k_sum's_error_in_the_conductance_percent": 0.7}, "LAK": {"specific_resistance_fOhm_m2": 1.14, "conductance_per_fOhm_m2": 0.4957, "perfect_crystal's_ballistic_conductance_per_fOhm_m2": 1.15, "percent_of_channels_reflected": 56.7, "program's_estimate_of_the_k_sum's_error_in_the_conductance_percent": 0.7}}, "clean_boundary's_specific_resistance_fOhm_m2": {"r²SCAN": 0.767, "PBEsol": 0.739, "LAK": 0.802}, "added_resistance_fOhm_m2": {"r²SCAN": 0.334, "PBEsol": 0.326, "LAK": 0.343}, "added_as_percent_of_the_clean": {"r²SCAN": 44, "PBEsol": 44, "LAK": 43}, "agreement": "All 3 methods with a value have it raise the resistance, by 43% to 44%.", "in_r²SCAN": {"guest's_neighbours_within_1.25_times_its_shortest_bonds_A": {"Mo": [2.08, 2.1, 2.12, 2.19]}, "widening_over_the_clean_boundary_A": 0.21, "grains'_slide_from_the_start_A": 0.19, "largest_change_in_a_distance_under_3.5_A_from_the_start_A": 0.17, "guest's_Bader_charge_e": -1.2}, "notes_on_the_results": {"doubts": ["In r²SCAN and PBEsol and LAK this cell or the clean one lacks the second, refined self-consistent run, so their difference is less sure.", "In the transmission's longer slab r²SCAN leaves a force of 0.12 eV/Å on a relaxed atom."]}}], "the_boundary": {"about": "In r²SCAN, for the clean boundary in the periodic bicrystal. A bond joins atoms within 3.8 Å. An atom is disturbed if its neighbours lie, as a root mean square, over a tenth of the shortest bond from their places in either grain.", "lattice_constants_A": [3.151, 3.151, 3.151], "energy_J_m2": 1.988, "excess_volume_A3_per_A2": 0.24, "repeat's_area_A2": 18.6, "the_boundary's_plane_is": "no mirror or glide plane", "disturbed_atoms_per_nm2": 32.3, "net_bonds_missing_per_nm2": 10.8, "shortest_distances_A": {"bicrystal": {"Mo–Mo": 2.5}, "bulk": {"Mo–Mo": 2.73}}}, "structure_at_5.38_guests_per_nm2": {"guest's_place_among_the_atoms_between_counted_from_0": 11, "repeat_in_the_plane_A": [[2.7287, 0.0, 0.0], [-0.9096, 6.8065, 0.0]], "lower_crystal": {"fills_the_heights_below_A": 3.26, "vectors_A": [[2.7287, 0.0, 0.0], [-0.9096, 6.8065, 0.0], [-0.9096, 2.4309, 0.8421]], "atoms_A": [["Mo", -0.013, 4.612, 6.208]]}, "atoms_between_A": [["Mo", 1.805, 4.118, 3.682], ["Mo", 0.891, 6.55, 4.516], ["Mo", 0.887, 2.17, 5.36], ["Mo", -0.016, 4.6, 6.2], ["Mo", -0.02, 0.237, 7.054], ["Mo", 1.814, 2.66, 7.897], ["Mo", 0.902, 5.094, 8.698], ["Mo", 0.891, 0.711, 9.615], ["Mo", -0.025, 3.134, 10.38], ["Mo", 1.79, 5.544, 11.148], ["Mo", 1.896, 1.189, 12.21], ["O", 2.127, 3.239, 12.491], ["Mo", -0.149, 5.834, 13.558], ["Mo", 0.753, 3.206, 14.101], ["Mo", 1.619, 0.87, 15.09], ["Mo", 1.66, 5.155, 15.942], ["Mo", -0.187, 2.777, 16.755], ["Mo", 0.736, 0.334, 17.609], ["Mo", 0.73, 4.71, 18.449], ["Mo", 1.646, 2.276, 19.285], ["Mo", 1.641, 6.656, 20.132], ["Mo", -0.174, 4.221, 20.968], ["Mo", 0.734, 1.8, 21.819], ["Mo", 0.743, 6.173, 22.651]], "upper_crystal": {"fills_the_heights_above_A": 23.075, "vectors_A": [[-2.7287, 0.0, 0.0], [0.9096, -6.8065, 0.0], [0.9096, -2.4309, 0.8421]], "atoms_A": [["Mo", 1.645, 2.29, 19.286]]}}, "run_times": ["r²SCAN relaxation between two leads, in our DFT code, 2 runs (39 to 40 atoms): 66 to 149 s each on 16 vCPUs (AMD EPYC, Intel Xeon 6975P-C).", "r²SCAN relaxation of a bicrystal and its third vector, in our DFT code, 2 runs (150 to 151 atoms): 483 to 665 s each on 32 vCPUs (Intel Xeon).", "r²SCAN relaxation between two leads, in our DFT code, 2 runs (79 to 196 atoms): 380 to 669 s each on 32 vCPUs (Intel Xeon).", "r²SCAN transmission in our DFT code (296 atoms): 559 s on one H100.", "PBEsol transmission in our DFT code (296 atoms): 536 s on one H100.", "LAK transmission in our DFT code (296 atoms): 728 s on one H100.", "r²SCAN transmission in our DFT code, 2 runs (59 to 60 atoms): 1,491 to 1,656 s each on 16 vCPUs (Intel Xeon).", "PBEsol transmission in our DFT code, 2 runs (59 to 60 atoms): 1,398 to 2,104 s each on 16 vCPUs (Intel Xeon, Intel Xeon 6975P-C).", "LAK transmission in our DFT code, 2 runs (59 to 60 atoms): 2,984 to 3,430 s each on 16 vCPUs (AMD EPYC 9755, Intel Xeon).", "r²SCAN relaxation of a bicrystal and its third vector, in our DFT code, 4 runs (30 to 61 atoms): 138 to 187 s each on 16 vCPUs (AMD EPYC, Intel Xeon, Intel Xeon 6975P-C).", "r²SCAN transmission in our DFT code (119 atoms): 2,572 s on 32 vCPUs (Intel Xeon).", "PBEsol transmission in our DFT code (119 atoms): 2,785 s on 32 vCPUs (AMD EPYC 9755).", "LAK transmission in our DFT code (119 atoms): 3,534 s on 32 vCPUs (AMD EPYC 9755)."]}